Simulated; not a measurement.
{"formula": "CaCeGeO5", "space_group": "C2/c", "property": "spin–orbit splittings at the band edges", "method": {"name": "r²SCAN with spin–orbit coupling", "program": "dft", "known_error": "In our tests on 11 semiconductors with no atom heavier than tellurium, r²SCAN's split-off energies were typically 5% under the measured ones (in Carrier and Wei, arXiv:cond-mat/0403409), while its gaps are usually too narrow, and its spin splittings have had only one test against measurement (Sakano et al., arXiv:1205.3005)."}, "notes": ["The bands, and so the gap, were made self-consistent with spin–orbit coupling, with no atom moved.", "The crystal has an inversion, which with time reversal keeps every level twofold, so no band's spins are split.", "Coordinates of k are in the reciprocal axes of the conventional cell.", "The remaining notes are on the crystal's structure and ground state.", "The gap in r²SCAN is typically 20 to 30% too narrow, by our tests."], "values": {"r²SCAN_gap_without_the_coupling_eV": 2.54, "r²SCAN_gap_with_the_coupling_eV": 2.43, "valence_top_at": "Γ", "conduction_bottom_at": "zone-boundary point k = (0, 1, 0)", "valence_spin_splitting_meV": 0, "valence_spin_splitting_coefficient_α_eV_Å": 0, "conduction_spin_splitting_meV": 0, "conduction_spin_splitting_coefficient_α_eV_Å": 0}, "structure": {"cell": {"a": 6.909, "b": 9.438, "c": 7.694, "beta": 110.45}, "sites": [["Ca", "4e", 0, 0.3422, 0.25], ["Ce", "4a", 0, 0, 0], ["Ge", "4e", 0, 0.6785, 0.25], ["O", "4e", 0, 0.0999, 0.25], ["O", "8f", 0.1324, 0.2104, 0.6453], ["O", "8f", 0.1595, 0.4391, 0.9165]], "relaxed_in": "r²SCAN", "starting_structure": "a calculated one from the Alexandria database"}, "ground_state": {"method": "r²SCAN", "program": "dft", "energy_above_hull_meV_per_atom": 103, "magnetic_order": "none"}, "notes_on_the_results": {"notes": ["Without the coupling, neither edge is a threefold level that lies clear of the other bands, so no split-off energy is given."]}, "run_times": {"this_property": ["r²SCAN+SOC single point with band energies (16 atoms, 45 k-points, with a search for the band edges over many further k-points): 10 s on 16 vCPUs (AMD EPYC)."]}}